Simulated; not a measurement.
{"formula": "Li3Sc2PuS6", "space_group": "C2/m", "property": "effective masses", "method": {"name": "r²SCAN without spin–orbit coupling or phonons, as the bare bands' conductivity masses, averaged over each edge's carriers at 300 K", "program": "The DFT code and BoltzTraP2 26.3.1"}, "notes": ["A carrier's mass is the harmonic mean over directions.", "The distance to the next band is the least at one k-point, among the states within 0.1 eV of the edge.", "The moments are held in their order, which a real crystal may have lost at 300 K. Another order, even of nearly the same energy, can halve or double a heavy mass.", "Values are capped at 50 mₑ. A heavier mass is only rough, and the interpolation's noise can make it far too light.", "In reality an actinide's 5f bands are much changed by spin–orbit coupling and by correlation, which are left out, so the figures for any edge that is made of them are only a rough guide.", "The remaining notes are on the crystal's structure and ground state.", "A partly filled 5f shell has several states in r²SCAN, and a calculation can end in one that is up to 0.1 eV per atom above the lowest, with another gap and another ranking of the magnetic orders.", "r²SCAN puts the filled 5f levels of plutonium too high and the empty ones too low, so the real gap may be much wider than r²SCAN's.", "With spin–orbit coupling a gap in r²SCAN is usually too narrow, so it needn't be nearer the real one than the gap without.", "r²SCAN can choose the wrong magnetic order, or give one to a crystal that really has none."], "caution": "Some of these results are doubtful; see the notes after them.", "structure": {"cell": {"a": 6.604, "b": 11.405, "c": 6.482, "beta": 109.74}, "sites": [["Li", "2a", 0, 0, 0], ["Li", "4g", 0, 0.3293, 0], ["Sc", "4h", 0, 0.1664, 0.5], ["Pu", "2d", 0, 0.5, 0.5], ["S", "4i", 0.2298, 0, 0.7453], ["S", "8j", 0.2435, 0.1756, 0.2576]], "relaxed_in": "r²SCAN", "starting_structure": "a calculated one from the Alexandria database"}, "values": {"electron_mass_mₑ": 11, "electron_masses_by_direction_mₑ": {"along b": 4.2, "normal to the bc plane": 33, "along c": "over 50"}, "electron_density_of_states_mass_mₑ": 16, "effective_density_of_conduction_states_at_300_K_per_cm3": 1.6e+21, "distance_to_the_next_conduction_band_of_its_spin_eV": 0.0, "hole_mass_mₑ": "over 50", "hole_masses_by_direction_mₑ": {"at 4° from a": 31, "at 4° from the normal to the ab plane": "over 50", "along b": "over 50"}, "hole_density_of_states_mass_mₑ": 21, "effective_density_of_valence_states_at_300_K_per_cm3": 2.4e+21, "distance_to_the_next_valence_band_of_its_spin_eV": 0.11}, "ground_state": {"method": "r²SCAN", "program": "dft", "energy_above_hull_meV_per_atom": 18, "magnetic_order": "antiferromagnetic", "kind_of_order_is_decided_in_this_method": false}, "notes_on_the_results": {"notes": ["Electrons: 4.22 mₑ along b, 33.0 normal to the bc plane and 61 along c, with a harmonic mean of 10.6. Their density-of-states mass, with all bands and valleys, is 16.3 mₑ. At the edge's own wavevector, the next band of its spin lies 0.14 eV higher. Among the states within 0.1 eV of the edge, that vertical distance falls to zero.", "Holes: 30.8 mₑ at 4° from a, 200 at 4° from the normal to the ab plane and 230 along b, with a harmonic mean of 72. Their density-of-states mass, with all bands and valleys, is 20.8 mₑ. At the edge's own wavevector, the next band of its spin lies 0.22 eV lower. Among the states within 0.1 eV of the edge, that vertical distance falls to about 0.11 eV.", "HSE06 puts a band edge in another valley, so the masses may differ from these.", "The gap of these bands, 0.93 eV, is well under HSE06's, 2.20, so their edges may be other states than the real ones, or have other shapes.", "The magnetic cell is twice as large as the crystal's primitive cell. That folds the bands, so the next band can be the same one, brought from another wavevector.", "The remaining notes are on the crystal's structure and ground state.", "The ground state's moments on plutonium are the spins alone, without the orbital moments that spin–orbit coupling brings. The real moments on plutonium, and their order, may be quite different, or they may vanish.", "The magnetic order is undecided, since the lowest states are too close to rank with confidence.", "The gap depends on the order: in r²SCAN and on the same k-points, another state, with a net moment of 5.0 μB per formula unit, has a gap that is 0.10 eV narrower."], "on_the_method": {"known_error": "We have no test on magnets or on bands as narrow as its electrons' and holes', whose masses depend strongly on the functional, and whose real carriers often hop as small polarons."}}, "run_times": {"this_property": ["r²SCAN single point with band energies, 7 runs (24 atoms, 96 k-points, spin-polarised): from 54 s (bands at 29 k-points) to 3.6 min (bands at 320 k-points) on 16 vCPUs (Intel Xeon), summing to 14 min.", "BoltzTraP2, band interpolation and Boltzmann transport (24 atoms, 16 bands, 557 irreducible k-points): 20 s on 4 vCPUs (Intel Xeon).", "Together these used 3.7 vCPU-hours."]}}